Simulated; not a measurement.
{"formula": "Zr4As3P", "space_group": "R-3m", "property": "relaxed structure and formation energy", "method": {"name": "r²SCAN", "program": "dft", "known_error": "On compounds other than oxides and halides in our tests, it missed measured formation enthalpies by 0.06 eV per atom and volumes by 1.6% on average. Its competing phases and elements may have used any of our builds. Put on one zero, their energies agreed within 0.13 meV per atom in nine of ten, but about one magnetic run in fifty ended in another state."}, "notes": ["A learned potential took the relaxation's first steps, and DFT finished it. No distortion of lower symmetry was looked for, except any that an order of spins or orbitals brings, so the crystal may be unstable against one.", "The hull is built from a list of measured and predicted phases of these elements, in the same method. Most of those were relaxed by a learned potential and then loosely by DFT, which in a few left the potential's cell as it was.", "In our tests the cohesive energies of 22 transition metals missed by 0.4 eV per atom on average, and a compound carries its elements' errors in proportion.", "The states at the Fermi level are averaged over about 0.1 eV.", "A label such as Zr1 counts that element's sites, in the structure's order."], "values": {"formation_energy_eV_per_atom": -1.341, "energy_above_hull_meV_per_atom": 75, "cohesive_energy_eV_per_atom": 5.69, "band_gap_eV": 0.0, "states_at_fermi_level_per_eV_per_atom": 0.45, "unenhanced_sommerfeld_coefficient_mJ_per_K2_per_mol_of_atoms": 1.06, "density_g_per_cm3": 6.48, "volume_Å3_per_atom": 19.88, "magnetic_order": "none", "dimensions_of_bonding": 3, "is_polar": false, "nearest_neighbours_Å": {"Zr–P": 2.62, "Zr–As": 2.69}, "neighbours": {"Zr1": "3 P at 2.62 Å, 3 As at 2.78 Å and 3 Zr at 3.58 Å [ZrP₃As₃ octahedron, angles 87 to 94°]", "Zr2": "6 As (3 at 2.69 and 3 at 2.75 Å) and 9 Zr (3 at 3.80 and 6 at 3.82 Å) [ZrAs₆ octahedron]", "As1": "6 Zr at 2.69 Å", "As2": "6 Zr (3 at 2.75 and 3 at 2.78 Å)", "P": "6 Zr at 2.62 Å"}, "lowest_mixture_of_other_formulas": [{"formula": "ZrAs", "space_group": "P6_3/mmc", "share_of_atoms": 0.5, "formation_energy_eV_per_atom": -1.332, "structure_is_from": "the Materials Project"}, {"formula": "Zr2AsP", "space_group": "P6_3/mmc", "share_of_atoms": 0.5, "formation_energy_eV_per_atom": -1.499, "structure_is_by_analogy": true}], "energy_above_that_mixture_meV_per_atom": 75}, "structure": {"cell": {"a": 3.822, "c": 37.719}, "sites": [["Zr", "6c", 0, 0, 0.1294], ["Zr", "6c", 0, 0, 0.3743], ["As", "3a", 0, 0, 0], ["As", "6c", 0, 0, 0.2488], ["P", "3b", 0, 0, 0.5]], "relaxed_in": "r²SCAN", "before_relaxation": {"source": "a calculated one from the Alexandria database", "space_group": "R-3m", "cell": {"a": 3.828, "c": 38.013}, "sites": [["Zr", "6c", 0, 0, 0.1297], ["Zr", "6c", 0, 0, 0.3739], ["As", "3a", 0, 0, 0], ["As", "6c", 0, 0, 0.2487], ["P", "3b", 0, 0, 0.5]]}}, "notes_on_the_results": {"notes": ["Through its 3 As and 3 P, Zr1 shares edges with 12 Zr, and corners with 6 Zr (Zr–P/As–Zr 179 to 180°). Through its 6 As, Zr2 shares edges with 12 Zr, and corners with 6 Zr (Zr–As–Zr 179 to 180°).", "The formation energy is relative to ω-Zr (lower in r²SCAN than its usual form), black As (not its usual form) and black P (measured enthalpies usually start from red P or else from white P, which lies higher).", "Another structure of this formula, one from OQMD in space group P-3m1, lies 74 meV per atom below the crystal. That structure has a formation energy of −1.415 eV per atom and 20.0 Å³ per atom, and is listed with 8 atoms in its primitive cell. On its own mesh of k-points, that structure's gap is zero in r²SCAN.", "No lower state came from starting with parallel spins."]}, "run_times": {"relaxation_and_ground_state": ["The learned potential PET-MAD, first guess at the structure, which DFT may not use (8 atoms): 11 s on 4 vCPUs (Intel Xeon).", "r²SCAN single point, 5 runs (8 atoms): from 8 s (100 k-points, spin-polarised) to 17 s (675 k-points) on 4 vCPUs, summing to 57 s.", "r²SCAN relaxation (8 atoms, 256 k-points, 5 steps): 13 s on 4 vCPUs (AMD EPYC).", "r²SCAN single point with band energies (8 atoms, 338 k-points, bands at 160 k-points): 8 s on 16 vCPUs (Intel Xeon).", "Together these used 7.5 vCPU-minutes."]}}